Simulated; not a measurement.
{"material": "amorphous SiO₂/largely crystalline HfO₂ with an oxide layer of 75% Sc and 25% Ti", "family": "dipole layers between amorphous silica and largely crystalline hafnia", "design": {"dopant": "Ti", "codopant": "Sc", "share": 75}, "added_cations_1e14_per_cm2": {"Sc": 5.44, "Ti": 1.81}, "method": "Learned potentials made this structure. NEP89 quenched the two films, and PET-MAD relaxed them, and then, with every mass set to 25 u, melted the middle of the stack at 5000 K, held it at 3200 K for 4.5 ps, cooled it to 1400 K in 9 ps and then to 100 K, and relaxed it. r²SCAN at 500 eV (PAW, Γ point, dipole correction) then relaxed it for up to 12 steps, towards 0.12 eV/Å. Atoms tagged 0 stayed where the potentials put them, and those tagged 2 moved as one body. The undoped stacks' and crystalline oxides' values were calculated beforehand in the DFT code, with the same PAW files. A threshold shift is the vacuum step of a blank, which is the same stack with a layer of HfO₂, less this stack's.", "check_against_measurements": "This method missed its check: for six elements, differences between mean shifts were 0.32 V off, where 0.25 was allowed and predicting no change gives 0.44. That supports a large change's direction, and not its size. The other quantities are unchecked. Measured with Sc alone, in other stacks: −0.05 V for a whole film of its oxide, with fixed charge taken out (Adachi et al., ECS Transactions 11(4), 157, 2007). Measured with Ti alone, in other stacks: about +0.25 V for 1 nm of its oxide (Maeng et al., Applied Physics Letters 96, 082905, 2010).", "limits": "There is no silicon channel, gate metal or fixed charge, and the layer was put at the interface by hand. The potentials have no explicit long-range electrostatics. PET-MAD's energies favour large dipoles more than r²SCAN's do, so it probably exaggerates differences between layers. The slab's free faces can set its gap. The melt's height is fixed by an assumed volume for each oxide, which the added thickness mostly repeats.", "note": "This is one small glass. Its step scatters from glass to glass by 0.6 to 1.2 V, depending on the layer, so only the mean of many is a prediction. A state's shares are as the DFT code divides it among the atoms, and another division would give other shares.", "zero_of_the_shifts": "The blank only adds HfO₂ to HfO₂, which should shift nothing, yet its vacuum step lies 0.26 ± 0.05 V from that of the stack with no layer, for an unknown cause. So the zero of these shifts is unsure by about that much, and those from the blank were mostly more negative than the measured ones. This layer's mean shift is negative from the blank and positive from the stack with no layer, so the calculation doesn't show which way it moves a threshold.", "threshold_shift_of_all_cells_V": {"mean": -0.134, "standard_error": 0.06, "cells": 128, "mean_from_the_stack_with_no_layer": 0.131}, "r2SCAN": {"vacuum_step_hafnia_less_silica_eV": -0.867, "slab_gap_eV": 3.449, "highest_filled_state_shares": {"Si": 0.01, "O": 0.94, "Hf": 0.02, "Sc": 0.01, "Ti": 0.01}, "lowest_empty_state_shares": {"Si": 0.02, "O": 0.23, "Hf": 0.0, "Sc": 0.03, "Ti": 0.73}, "threshold_shift_V": -1.275, "largest_force_left_eV_per_angstrom": 0.116, "dopants": {"Sc": {"effective_coordination_number": 5.0, "oxygen_bond_angstrom": 2.093, "share_of_its_oxygens_on_Si": 0.5, "share_of_its_oxygens_on_Hf": 0.46}, "Ti": {"effective_coordination_number": 4.3, "oxygen_bond_angstrom": 1.894, "share_of_its_oxygens_on_Si": 0.64, "share_of_its_oxygens_on_Hf": 0.09}}, "Si_O_Si_bridges": 40, "oxygens_on_one_Si": 17, "O_O_bonds": 0}, "structure_from_the_learned_potentials": {"cell_angstrom": [10.5, 10.5, 29.0], "elements": "Si Si O O O Si O Si Si O O Si O O Si O O O O O O Si O O Si Si Si Si O O O Si O O O O Si O Si O O O O O Si O O O Si O O Si O Si O O Si O O O Si O Si O O O O O Si O Si O Hf O Hf O O O O O O O O O Hf Hf Hf Hf O O O O O O O Hf Hf Hf O O O O O Hf Hf O O O O Hf O Hf O O O Hf O Hf Hf O Hf O O Hf O O O O Hf Hf Hf O Hf O O O O O Hf O Hf O O O Sc Sc O Ti O O O O O O Sc Sc O O Sc O O Ti O Sc O", "tags": "110100111011100001001011010000100110001000000011011111000101111100111011111111111121212121222112112221222221222212122122121212212121112121111222111111111111111111111", "positions_angstrom": [[8.247, 8.291, 10.508], [5.721, 7.543, 9.676], [6.332, 1.3, 5.356], [0.376, 4.74, 13.538], [5.314, 8.679, 8.564], [4.929, 1.329, 6.21], [9.453, 0.761, 16.004], [8.425, 5.121, 10.326], [2.264, 8.127, 12.842], [9.841, 3.925, 7.084], [6.069, 3.338, 13.228], [0.976, 8.252, 15.398], [1.34, 3.101, 11.743], [1.359, 10.039, 5.603], [8.41, 9.022, 7.551], [3.289, 8.158, 5.783], [5.456, 6.79, 6.58], [8.784, 6.764, 10.262], [3.045, 9.826, 7.796], [9.927, 9.384, 7.122], [4.008, 0.883, 12.505], [8.284, 3.799, 7.545], [2.052, 1.028, 10.492], [9.961, 0.274, 13.443], [10.483, 0.13, 6.248], [0.68, 5.268, 16.175], [7.74, 1.018, 6.131], [6.879, 6.454, 7.274], [4.402, 2.863, 6.29], [0.426, 1.409, 7.118], [9.984, 1.246, 10.983], [3.821, 6.833, 6.562], [3.861, 0.31, 5.52], [2.574, 9.263, 11.74], [7.709, 8.134, 17.978], [8.003, 7.577, 6.946], [0.567, 2.962, 7.51], [3.082, 6.84, 8.041], [0.816, 2.092, 10.54], [7.867, 2.301, 7.117], [8.279, 9.181, 9.143], [9.19, 0.723, 5.377], [6.716, 6.516, 8.893], [3.444, 5.372, 5.936], [4.472, 10.071, 8.569], [1.948, 3.514, 6.935], [8.387, 4.889, 13.509], [4.32, 10.414, 10.123], [2.856, 9.693, 6.166], [3.819, 2.544, 15.109], [7.128, 4.923, 11.29], [3.343, 5.752, 9.243], [4.472, 6.595, 10.248], [0.041, 1.006, 14.772], [8.104, 3.951, 9.137], [0.556, 2.949, 9.128], [3.469, 4.04, 6.886], [1.861, 4.153, 16.087], [7.447, 10.14, 6.913], [0.543, 8.15, 18.132], [6.913, 4.706, 12.895], [3.645, 7.719, 13.679], [9.475, 3.923, 14.318], [9.863, 4.708, 10.97], [3.98, 4.497, 8.391], [5.157, 0.792, 7.744], [2.254, 5.22, 10.249], [7.624, 0.791, 12.195], [3.208, 0.198, 11.282], [7.414, 4.981, 6.849], [9.142, 0.285, 12.038], [9.069, 9.189, 11.562], [7.658, 6.683, 19.448], [9.334, 7.849, 20.043], [4.113, 1.426, 19.426], [3.85, 0.268, 17.596], [2.416, 0.204, 19.746], [9.287, 0.172, 19.399], [5.91, 0.86, 14.927], [5.308, 8.987, 16.057], [4.041, 7.934, 17.981], [9.289, 2.675, 19.985], [2.357, 9.613, 23.635], [5.638, 5.479, 19.344], [2.355, 2.929, 22.109], [9.318, 4.027, 18.392], [5.854, 8.178, 22.115], [9.42, 9.623, 17.514], [4.105, 6.774, 21.629], [5.924, 2.662, 19.903], [9.357, 9.609, 23.64], [7.605, 9.296, 21.822], [2.354, 1.552, 23.582], [9.435, 5.391, 19.822], [2.357, 8.855, 16.11], [4.107, 0.263, 23.207], [2.288, 9.284, 18.284], [7.561, 1.266, 19.483], [2.356, 6.803, 23.585], [0.606, 9.296, 21.819], [0.608, 6.775, 21.628], [4.077, 3.011, 18.069], [0.605, 4.046, 21.817], [5.855, 2.929, 22.11], [7.606, 0.262, 23.208], [2.353, 4.361, 23.636], [7.604, 6.776, 21.629], [2.327, 7.969, 19.986], [4.104, 1.525, 21.626], [7.606, 5.512, 23.208], [0.608, 1.524, 21.624], [9.356, 2.928, 22.109], [6.111, 3.394, 16.108], [5.857, 4.357, 23.639], [5.782, 0.155, 19.442], [4.105, 5.513, 23.21], [7.607, 1.524, 21.625], [5.951, 9.169, 17.974], [0.606, 5.512, 23.207], [9.356, 6.799, 23.582], [0.574, 1.291, 19.486], [4.106, 4.047, 21.821], [0.53, 2.791, 18.103], [9.356, 8.178, 22.113], [2.326, 2.703, 19.939], [4.109, 9.299, 21.818], [9.356, 1.548, 23.578], [0.093, 2.611, 14.366], [2.357, 8.179, 22.112], [2.28, 3.85, 18.195], [0.606, 0.263, 23.205], [5.895, 7.968, 19.9], [4.139, 6.705, 19.582], [0.468, 5.384, 17.812], [5.855, 9.607, 23.644], [1.219, 6.64, 15.561], [9.356, 4.359, 23.637], [2.522, 5.489, 19.281], [7.404, 1.719, 15.986], [7.432, 0.112, 17.481], [0.52, 6.744, 19.527], [5.857, 1.547, 23.577], [7.606, 4.047, 21.819], [5.853, 6.798, 23.584], [3.791, 0.556, 15.595], [5.936, 1.355, 12.995], [8.307, 2.77, 14.672], [0.94, 4.941, 11.772], [5.783, 5.729, 13.489], [1.945, 6.68, 12.193], [7.772, 2.604, 17.916], [1.113, 8.61, 13.83], [0.76, 0.084, 17.836], [1.683, 0.903, 14.961], [2.088, 3.088, 14.196], [4.067, 7.549, 15.786], [9.718, 4.643, 15.827], [10.024, 8.704, 15.84], [6.037, 3.948, 18.117], [4.477, 5.533, 15.986], [7.716, 5.207, 18.002], [4.884, 4.146, 14.908], [3.382, 4.499, 13.472], [4.011, 6.033, 12.51], [6.623, 8.137, 10.883]]}, "structure_after_r2SCAN": {"cell_angstrom": [10.5, 10.5, 29.0], "elements": "Si Si O O O Si O Si Si O O Si O O Si O O O O O O Si O O Si Si Si Si O O O Si O O O O Si O Si O O O O O Si O O O Si O O Si O Si O O Si O O O Si O Si O O O O O Si O Si O Hf O Hf O O O O O O O O O Hf Hf Hf Hf O O O O O O O Hf Hf Hf O O O O O Hf Hf O O O O Hf O Hf O O O Hf O Hf Hf O Hf O O Hf O O O O Hf Hf Hf O Hf O O O O O Hf O Hf O O O Sc Sc O Ti O O O O O O Sc Sc O O Sc O O Ti O Sc O", "tags": "110100111011100001001011010000100110001000000011011111000101111100111011111111111121212121222112112221222221222212122122121212212121112121111222111111111111111111111", "positions_angstrom": [[8.238, 8.315, 10.516], [5.748, 7.567, 9.675], [6.332, 1.3, 5.356], [0.009, 4.9, 13.415], [5.314, 8.679, 8.564], [4.929, 1.329, 6.21], [9.105, 1.054, 15.876], [8.326, 5.173, 10.278], [1.924, 8.224, 12.578], [9.841, 3.925, 7.084], [5.708, 3.455, 12.893], [0.615, 8.516, 15.074], [1.156, 3.116, 11.776], [1.359, 10.039, 5.603], [8.41, 9.022, 7.551], [3.289, 8.158, 5.783], [5.456, 6.79, 6.58], [8.775, 6.794, 10.257], [3.045, 9.826, 7.796], [9.927, 9.384, 7.122], [3.811, 0.752, 12.54], [8.284, 3.799, 7.545], [2.018, 1.126, 10.45], [9.635, 0.471, 13.36], [10.483, 0.13, 6.248], [0.29, 5.484, 15.814], [7.74, 1.018, 6.131], [6.879, 6.454, 7.274], [4.402, 2.863, 6.29], [0.426, 1.409, 7.118], [9.896, 1.245, 10.87], [3.821, 6.833, 6.562], [3.861, 0.31, 5.52], [2.386, 9.243, 11.417], [7.319, 8.429, 17.592], [8.003, 7.577, 6.946], [0.567, 2.962, 7.51], [3.082, 6.84, 8.041], [0.732, 2.112, 10.536], [7.867, 2.301, 7.117], [8.279, 9.181, 9.143], [9.19, 0.723, 5.377], [6.716, 6.516, 8.893], [3.444, 5.372, 5.936], [4.472, 10.071, 8.569], [1.948, 3.514, 6.935], [8.005, 5.066, 13.393], [4.298, 10.48, 10.11], [2.856, 9.693, 6.166], [3.542, 2.682, 14.847], [6.942, 5.034, 11.113], [3.389, 5.76, 9.239], [4.487, 6.65, 10.196], [-0.268, 1.194, 14.666], [8.104, 3.951, 9.137], [0.556, 2.949, 9.128], [3.469, 4.04, 6.886], [1.53, 4.434, 15.755], [7.447, 10.14, 6.913], [0.221, 8.402, 17.736], [6.578, 4.828, 12.684], [3.265, 7.752, 13.416], [9.102, 4.035, 14.111], [9.734, 4.681, 10.921], [3.98, 4.497, 8.391], [5.157, 0.792, 7.744], [2.462, 5.223, 10.405], [7.428, 0.827, 11.885], [3.097, 0.19, 11.202], [7.414, 4.981, 6.849], [8.965, 0.358, 11.907], [9.026, 9.234, 11.56], [7.302, 7.001, 19.062], [8.991, 8.223, 19.619], [3.778, 1.737, 19.062], [3.618, 0.465, 17.264], [2.103, 0.534, 19.374], [8.938, 0.517, 19.056], [5.682, 1.056, 14.656], [4.907, 9.276, 15.667], [3.72, 8.187, 17.606], [8.94, 3.016, 19.616], [2.008, 9.966, 23.253], [5.309, 5.803, 18.991], [2.006, 3.282, 21.727], [8.971, 4.344, 18.016], [5.505, 8.531, 21.733], [9.06, 9.839, 17.284], [3.756, 7.128, 21.247], [5.582, 3.01, 19.52], [9.007, 9.963, 23.258], [7.256, 9.65, 21.44], [2.005, 1.906, 23.2], [9.078, 5.741, 19.439], [2.033, 9.012, 15.786], [3.758, 0.617, 22.824], [1.965, 9.583, 17.925], [7.206, 1.597, 19.134], [2.006, 7.157, 23.202], [0.256, 9.65, 21.437], [0.259, 7.129, 21.246], [3.729, 3.298, 17.691], [0.256, 4.4, 21.434], [5.506, 3.283, 21.727], [7.257, 0.616, 22.826], [2.004, 4.715, 23.254], [7.255, 7.13, 21.246], [1.993, 8.302, 19.607], [3.755, 1.879, 21.243], [7.257, 5.866, 22.826], [0.259, 1.878, 21.242], [9.006, 3.282, 21.727], [5.844, 3.646, 15.734], [5.508, 4.711, 23.256], [5.433, 0.477, 19.154], [3.756, 5.866, 22.828], [7.258, 1.878, 21.243], [5.537, 9.508, 17.647], [0.257, 5.866, 22.825], [9.007, 7.153, 23.2], [0.242, 1.608, 19.122], [3.757, 4.4, 21.439], [0.198, 3.089, 17.746], [9.006, 8.532, 21.731], [1.983, 3.034, 19.577], [3.76, 9.653, 21.436], [9.006, 1.902, 23.196], [-0.223, 2.797, 14.289], [2.007, 8.533, 21.73], [1.943, 4.158, 17.842], [0.257, 0.617, 22.823], [5.53, 8.308, 19.524], [3.795, 6.997, 19.222], [0.142, 5.67, 17.456], [5.506, 9.96, 23.261], [0.673, 6.887, 15.171], [9.007, 4.713, 23.254], [2.177, 5.804, 18.927], [7.115, 1.952, 15.709], [7.037, 0.405, 17.201], [0.179, 7.044, 19.149], [5.508, 1.9, 23.194], [7.257, 4.4, 21.437], [5.504, 7.152, 23.202], [3.624, 0.647, 15.194], [5.777, 1.455, 12.726], [7.966, 2.817, 14.203], [0.762, 5.002, 11.768], [5.402, 5.827, 13.228], [1.465, 6.808, 11.954], [7.429, 2.926, 17.563], [0.819, 8.878, 13.508], [0.426, 0.337, 17.54], [1.372, 1.073, 14.788], [1.771, 3.15, 14.022], [3.753, 7.737, 15.481], [9.322, 4.754, 15.634], [9.721, 9.122, 15.514], [5.678, 4.277, 17.732], [4.15, 5.706, 15.767], [7.36, 5.52, 17.637], [4.522, 4.325, 14.635], [2.948, 4.642, 13.254], [3.625, 6.081, 12.205], [6.622, 8.164, 10.884]]}, "run_times": ["melt and quench of 2 cells with the learned potential PET-MAD, 64 runs (165 atoms): 2,443 to 5,454 s each on 4 vCPUs (AMD EPYC, Intel Xeon).", "r²SCAN relaxation, 128 runs (165 atoms): 82 to 1,142 s each on 16 vCPUs (AMD EPYC, Intel Xeon).", "HSE06 single point, 4 runs (165 atoms): 401 to 666 s each on 16 vCPUs (AMD EPYC)."]}